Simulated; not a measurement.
{"formula": "YSiF7", "space_group": "P2_1", "property": "Seebeck coefficient against doping and temperature", "of": {"carriers": "holes"}, "method": {"name": "Boltzmann equation at a constant relaxation time, on r²SCAN's bands with spin–orbit coupling", "program": "The DFT code and BoltzTraP2 26.3.1", "known_error": "In our only tests with gaps over 1 eV in r²SCAN, on three oxides and TiCoSb, whose gaps reach 2.2 eV, it fell short of all 14 measured coefficients, typically by a third."}, "notes": ["BoltzTraP2 interpolated the bands from 56 k-points that symmetry leaves distinct, and misses further points near the edges by about 1 meV.", "Each mass is that of one parabolic band with as many holes and the same conductivity or Seebeck coefficient.", "The values without an axis are for grains of all orientations side by side. In so low a symmetry the axes are the conductivity's principal ones, which are found anew at each doping and temperature.", "While one sign of carrier conducts, the coefficient depends on how the relaxation time changes with energy, and not on its length. The second set of values has scattering in proportion to the density of states, which in doped crystals missed measurements by more, nearly always falling short, and sometimes had the wrong sign.", "Doping only moves the Fermi level in the static crystal's bands, which is crude at 10²¹ per cm³. Phonon drag and polarons are left out, and whether the crystal can be so doped or so heated isn't calculated.", "The remaining notes are on the crystal's structure and ground state.", "The gap of a halide in r²SCAN is typically 25 to 35% too narrow, by our tests."], "caution": "Some of these results are doubtful; see the notes after them.", "values": {"net_doping_per_cm3": [1e+18, 1e+19, 1e+20, 1e+21], "seebeck_coefficient_microvolt_per_K": {"300 K": [839, 641, 442, 244], "600 K": [936, 738, 540, 344], "900 K": [983, 785, 587, 389]}, "seebeck_coefficient_with_scattering_by_density_of_states_microvolt_per_K": {"300 K": [798, 600, 402, 213], "600 K": [945, 747, 550, 356], "900 K": [994, 796, 598, 400]}, "seebeck_coefficient_by_axis_microvolt_per_K": {"best conducting": {"300 K": [838, 640, 441, 242], "600 K": [905, 707, 508, 311], "900 K": [943, 745, 546, 349]}, "second": {"300 K": [831, 633, 434, 236], "600 K": [963, 766, 568, 374], "900 K": [1026, 828, 630, 432]}, "third": {"300 K": [859, 661, 463, 268], "600 K": [975, 777, 579, 383], "900 K": [990, 792, 594, 395]}}, "conductivity_over_relaxation_time_1e18_per_ohm_m_s": {"300 K": [0.00061, 0.0061, 0.061, 0.57], "600 K": [0.00043, 0.0043, 0.043, 0.42], "900 K": [0.00044, 0.0044, 0.044, 0.44]}, "conductivity_over_relaxation_time_by_axis_1e18_per_ohm_m_s": {"best conducting": {"300 K": [0.0011, 0.011, 0.1, 0.98], "600 K": [0.00066, 0.0066, 0.066, 0.64], "900 K": [0.00057, 0.0057, 0.056, 0.56]}, "second": {"300 K": [0.00053, 0.0053, 0.052, 0.49], "600 K": [0.00039, 0.0039, 0.039, 0.39], "900 K": [0.00048, 0.0048, 0.048, 0.48]}, "third": {"300 K": [0.00026, 0.0026, 0.026, 0.24], "600 K": [0.00025, 0.0025, 0.025, 0.25], "900 K": [0.00029, 0.0029, 0.029, 0.29]}}, "fermi_level_below_the_valence_band_top_eV": {"300 K": [-0.21, -0.15, -0.09, -0.03], "600 K": [-0.46, -0.34, -0.22, -0.1], "900 K": [-0.72, -0.54, -0.36, -0.18]}, "conductivity_mass_in_electron_masses": {"300 K": [46, 46, 46, 49], "600 K": [65, 65, 65, 66], "900 K": [63, 63, 63, 64]}, "seebeck_mass_in_electron_masses": {"300 K": [14, 15, 14, 14], "600 K": [15, 15, 15, 16], "900 K": [15, 15, 15, 15]}, "highest_power_factor_over_relaxation_time_1e10_W_per_m_K2_s": {"300 K": 3.4, "600 K": 5.0, "900 K": 6.7}, "doping_at_that_power_factor_per_cm3": {"300 K": 1e+21, "600 K": 1e+21, "900 K": 1e+21}, "seebeck_coefficient_at_that_power_factor_microvolt_per_K": {"300 K": 244, "600 K": 344, "900 K": 389}, "gap_of_these_bands_eV": 8.57}, "structure": {"cell": {"a": 5.729, "b": 5.166, "c": 7.67, "beta": 101.69}, "sites": [["Y", "2a", 0.1661, 0, 0.1877], ["Si", "2a", 0.3053, 0.0175, 0.7191], ["F", "2a", 0.0842, 0.7999, 0.7123], ["F", "2a", 0.105, 0.263, 0.7017], ["F", "2a", 0.0969, 0.6333, 0.0365], ["F", "2a", 0.2646, 0.0054, 0.4958], ["F", "2a", 0.3514, 0.0349, 0.9439], ["F", "2a", 0.485, 0.281, 0.2628], ["F", "2a", 0.48, 0.7413, 0.2801]], "relaxed_in": "r²SCAN", "starting_structure": "a guess, made by putting other elements into another crystal's structure, and relaxing or resizing it with learned potentials"}, "ground_state": {"method": "r²SCAN", "program": "dft", "energy_above_hull_meV_per_atom": 10, "magnetic_order": "none"}, "notes_on_the_results": {"notes": ["The holes are so heavy that they may hop rather than move in bands, which the calculation assumes.", "The bands have a gap of 8.57 eV, against a gap of 8.58 eV without spin–orbit coupling.", "Within 0.3 eV of their top, the valence bands have maxima at Γ (one valley), at Γ (one valley, 0.02 eV lower), at the zone-boundary point k = (0, 0.5, 0.5) (one valley, in one spin–orbit branch, 0.04 eV lower), at the zone-boundary point k = (0.5, 0.5, 0) (one valley, 0.11 eV lower) and further off at other points. Here k is in the reciprocal axes of the conventional cell. Valleys with a barrier of under 15 meV between them count as one. Where the coupling parts the spins, a valley that is named for a point may lie beside it.", "The highest power factor is sought among the dopings of 10¹⁷ to 10²¹ per cm³ that give the coefficient the carriers' own sign, and leave the Fermi level within 0.5 eV of the gap. At 300, 600 and 900 K it is still rising at one of those limits.", "The remaining notes are on the crystal's structure and ground state.", "The crystal lies 10 meV per atom above another structure of this formula, one built by analogy with a form of YPtF₇, in space group P2_1/c."]}, "run_times": {"this_property": ["r²SCAN+SOC single point with band energies, 2 runs (18 atoms, 48 k-points): 33 s (bands at 32 k-points) and 49 s (bands at 56 k-points) on 16 vCPUs (Intel Xeon).", "BoltzTraP2, band interpolation and Boltzmann transport (18 atoms, 44 bands, 56 irreducible k-points): 11 s on 4 vCPUs (AMD EPYC).", "BoltzTraP2, band interpolation and search for valleys (18 atoms, 44 bands, 56 irreducible k-points): 3 s on 4 vCPUs (AMD EPYC).", "Together these used 23 vCPU-minutes."]}}